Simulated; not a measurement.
{"material": "amorphous Si₇₀Y₃₀ oxide", "family": "silicate glasses and oxynitrides", "design": {"base": "Si", "second": "Y", "second_percent": 30, "third": null, "third_percent": 0, "fourth": null, "fourth_percent": 0, "nitrogen": 0}, "nominal_atomic_percent": {"O": 64.91, "Si": 24.56, "Y": 10.53}, "method": "One cell of this glass, which learned potentials quenched from the melt and DFT then relaxed. One cell's values scatter about the glass's. Springs kept the hot anions from pairing. So fast a quench leaves more disorder than a real glass has, and the composition may really crystallise or unmix. VASP then calculated the cells in r²SCAN+rVV10 at one k-point, without spin. A cell counts as relaxed if no force is over 0.15 eV/Å. A learned potential proposes how the ions follow a strain or a field, and directions in which it slides are pinned. That can leave one cell's modulus a fifth too high. The moduli are Voigt's averages, an upper bound. Neighbours are counted within 1.32 times the cation's usual distance to its three nearest anions, and their means are over the cations. The mean bond length averages each kind of bond's median. The formation energy is from the elements' crystals and molecules, whose runs had their own cutoff and k-meshes, with no correction. The electrons' responses are plain r²SCAN's. The spectrum is of independent electrons on a finer mesh, with the empty bands raised by HSE06's shift. Tauc's line is fitted where α is 30,000 to 200,000 per cm, and no gap is given where it ends well below the cells' lowest transitions. The index is at 633 nm, from ε∞ in a finite field, with that spectrum's dispersion.", "check_against_measurements": {"summary": "Against measurements on dense films and bulk glasses of oxides and oxynitrides, this method's mean error, and its root-mean-square error in a change, were: density 1% low and 5% (45 cases); Young's modulus 18% low and 21% (29 cases); index 1% high and 3% (34 cases); dielectric constant κ 3% low and 37% (76 cases); Tauc gap 13% low and 23% (31 cases, and 1 with no value). Over amorphous materials of all sorts, they were 1% high and 2% for 50 bond lengths, and 1% high and 13% for 53 coordination numbers. No formation energy or thermal conductivity was compared.", "properties": {"density": {"bar": "met", "least_change_taken_as_resolved": "12%"}, "Young's modulus": {"bar": "missed, with an error in a change of 21% (23% among films), against a bar of 11% and 64% for predicting no change", "least_change_taken_as_resolved": "26%"}, "refractive index": {"bar": "missed, with an error in a change of 4.1% among films, against a bar of 3.5% and 19% for predicting no change", "least_change_taken_as_resolved": "7%"}, "dielectric constant κ": {"bar": "missed, with an error in a change of 37% (45% among films), against a bar of 15% and 90% for predicting no change", "least_change_taken_as_resolved": "45%"}, "Tauc gap": {"bar": "missed, with an error in a change of 23%, against a bar of 9% and 39% for predicting no change", "least_change_taken_as_resolved": "26%"}, "mean bond length": {"bar": "missed, with an error in a change of 2.7% among films, against a bar of 2% and 22% for predicting no change", "least_change_taken_as_resolved": "4%"}, "mean coordination number": {"bar": "missed, with an error in a change of 13% (15% among films), against a bar of 10% and 69% for predicting no change", "least_change_taken_as_resolved": "17%"}}}, "atoms_in_the_cell": {"O": 63, "Si": 24, "Y": 10}, "density_g_per_cm3": 3.26, "youngs_modulus_gpa": 89.493, "mean_coordination": 4.794, "mean_bond_length_angstrom": 1.915, "formation_energy_ev_per_atom": -3.226, "static_dielectric_constant": 7.339, "refractive_index": 1.648, "tauc_gap_ev": 6.504, "bulk_modulus_gpa": 69.35, "shear_modulus_gpa": 34.824, "electronic_dielectric_constant": 2.675, "hse06_gap_between_levels_at_gamma_ev": 6.048, "failures": [], "structure_from_the_learned_potential": {"cubic_cell_side_angstrom": 10.961, "positions_angstrom": {"O": [[7.224, 9.916, 9.098], [8.188, 7.87, 4.522], [6.561, 3.161, 6.482], [7.144, 10.152, 1.611], [3.997, 2.825, 6.896], [7.707, 5.279, 3.676], [0.725, 6.899, 8.365], [8.397, 5.764, 1.172], [1.248, 7.04, 5.641], [7.763, 1.61, 4.13], [7.325, 5.863, 6.161], [0.79, 4.343, 9.475], [5.164, 8.31, 10.71], [1.476, 4.352, 3.397], [8.964, 10.388, 5.311], [9.98, 1.592, 0.613], [10.568, 6.697, 10.88], [3.442, 10.626, 10.653], [10.051, 4.077, 4.248], [0.791, 10.527, 0.062], [0.989, 1.03, 2.199], [10.601, 8.639, 6.884], [8.135, 3.274, 1.884], [1.482, 10.153, 8.32], [10.665, 3.88, 1.602], [2.442, 5.617, 1.162], [9.763, 10.732, 8.431], [3.629, 5.69, 3.498], [2.376, 9.252, 1.714], [7.897, 1.476, 9.445], [5.783, 6.906, 4.269], [1.839, 2.23, 8.264], [4.803, 2.199, 4.465], [6.478, 9.958, 4.564], [3.415, 3.34, 2.212], [8.867, 7.725, 8.914], [5.964, 4.706, 1.658], [4.198, 6.251, 9.087], [9.332, 1.83, 6.36], [2.6, 9.289, 6.301], [6.313, 3.614, 9.641], [10.07, 5.818, 6.775], [3.273, 3.81, 9.956], [5.472, 1.301, 1.126], [10.489, 1.074, 4.306], [3.804, 6.898, 5.944], [4.889, 4.71, 5.568], [1.078, 10.051, 3.861], [7.497, 8.856, 6.788], [3.571, 10.946, 3.365], [4.071, 8.856, 8.397], [2.983, 8.32, 3.994], [8.995, 3.652, 10.429], [1.498, 2.136, 10.834], [9.727, 10.459, 2.369], [1.979, 1.333, 5.85], [3.706, 0.362, 7.64], [10.563, 6.226, 2.612], [1.929, 8.325, 10.324], [8.289, 4.127, 8.169], [9.104, 8.205, 1.484], [6.316, 7.382, 8.522], [9.051, 10.212, 10.783]], "Si": [[7.467, 4.79, 2.107], [2.611, 7.892, 5.502], [1.864, 3.138, 9.608], [2.878, 1.682, 7.152], [8.955, 1.074, 5.0], [7.823, 3.124, 9.378], [7.295, 6.522, 4.68], [0.013, 0.078, 3.149], [8.526, 10.934, 9.399], [10.868, 4.67, 3.049], [2.983, 9.872, 7.788], [2.594, 9.669, 3.23], [2.274, 9.673, 0.165], [0.567, 1.09, 0.591], [8.663, 9.738, 1.357], [4.514, 6.056, 4.746], [5.15, 3.082, 5.752], [9.436, 3.095, 0.95], [7.722, 9.278, 5.25], [9.719, 6.724, 1.3], [4.85, 7.715, 9.277], [2.768, 4.811, 2.468], [0.119, 7.089, 6.818], [7.567, 8.433, 8.313]], "Y": [[8.719, 4.011, 5.894], [0.08, 10.789, 6.614], [2.173, 6.089, 10.102], [9.916, 5.52, 9.047], [2.659, 1.947, 3.769], [5.558, 10.431, 10.868], [10.883, 8.828, 9.347], [4.872, 3.269, 0.496], [6.023, 0.609, 3.226], [5.976, 5.067, 7.797]]}}, "structure_relaxed_by_dft": {"cubic_cell_side_angstrom": 10.941, "positions_angstrom": {"O": [[7.213, 9.887, 9.08], [8.193, 7.865, 4.513], [6.555, 3.137, 6.482], [7.129, 10.138, 1.611], [3.977, 2.84, 6.869], [7.689, 5.275, 3.67], [0.719, 6.885, 8.348], [8.386, 5.746, 1.164], [1.257, 7.003, 5.632], [7.753, 1.628, 4.131], [7.305, 5.865, 6.156], [0.765, 4.323, 9.441], [5.166, 8.295, 10.71], [1.472, 4.34, 3.396], [8.958, 10.381, 5.307], [9.948, 1.581, 0.616], [10.565, 6.683, 10.86], [3.436, 10.62, 10.641], [10.018, 4.048, 4.236], [0.782, 10.499, 0.06], [0.988, 1.022, 2.194], [10.586, 8.622, 6.86], [8.101, 3.263, 1.888], [1.491, 10.154, 8.314], [10.641, 3.87, 1.6], [2.438, 5.607, 1.155], [9.754, 10.706, 8.412], [3.617, 5.68, 3.504], [2.359, 9.224, 1.71], [7.872, 1.469, 9.415], [5.777, 6.915, 4.256], [1.828, 2.203, 8.242], [4.794, 2.19, 4.451], [6.474, 9.955, 4.548], [3.408, 3.329, 2.212], [8.858, 7.707, 8.899], [5.937, 4.713, 1.649], [4.187, 6.243, 9.071], [9.332, 1.84, 6.367], [2.597, 9.26, 6.306], [6.283, 3.606, 9.616], [10.042, 5.799, 6.762], [3.257, 3.801, 9.914], [5.459, 1.313, 1.115], [10.476, 1.083, 4.305], [3.815, 6.878, 5.954], [4.912, 4.699, 5.543], [1.079, 10.031, 3.866], [7.48, 8.847, 6.772], [3.571, 10.918, 3.351], [4.087, 8.855, 8.394], [2.983, 8.295, 3.995], [8.965, 3.64, 10.414], [1.485, 2.129, 10.811], [9.705, 10.439, 2.375], [1.98, 1.312, 5.827], [3.722, 0.369, 7.614], [10.546, 6.216, 2.617], [1.939, 8.311, 10.289], [8.262, 4.132, 8.161], [9.084, 8.187, 1.48], [6.306, 7.363, 8.509], [9.038, 10.195, 10.762]], "Si": [[7.442, 4.786, 2.102], [2.616, 7.865, 5.504], [1.845, 3.124, 9.578], [2.876, 1.68, 7.13], [8.944, 1.09, 5.005], [7.797, 3.117, 9.358], [7.288, 6.524, 4.672], [0.01, 0.077, 3.154], [8.512, 10.911, 9.374], [10.845, 4.656, 3.05], [2.993, 9.862, 7.783], [2.591, 9.642, 3.226], [2.269, 9.655, 0.162], [0.557, 1.082, 0.589], [8.649, 9.719, 1.355], [4.518, 6.05, 4.737], [5.149, 3.073, 5.738], [9.407, 3.084, 0.956], [7.717, 9.274, 5.237], [9.707, 6.71, 1.297], [4.849, 7.703, 9.277], [2.761, 4.806, 2.465], [0.117, 7.068, 6.8], [7.555, 8.41, 8.292]], "Y": [[8.705, 4.012, 5.896], [0.098, 10.771, 6.591], [2.157, 6.07, 10.071], [9.88, 5.516, 9.041], [2.652, 1.935, 3.752], [5.555, 10.422, 10.856], [10.867, 8.812, 9.326], [4.848, 3.27, 0.483], [6.022, 0.625, 3.215], [5.941, 5.069, 7.792]]}}, "run_times": ["melt and quench on the learned potential PET-MAD-S 1.6 (with VASP's single points, to correct its pressure), 6 runs (97 to 102 atoms): 4,743 to 5,230 s each on 4 vCPUs (Intel Xeon).", "r²SCAN+rVV10 relaxation in VASP, 6 runs (97 to 102 atoms): 243 to 2,126 s each on 16 vCPUs (AMD EPYC, Intel Xeon).", "r²SCAN response to a field in VASP, 4 runs (97 atoms): 1,124 to 2,224 s each on 16 vCPUs (AMD EPYC).", "r²SCAN+rVV10 force constants in VASP, 4 runs (97 atoms): 371 to 760 s each on 16 vCPUs (AMD EPYC, Intel Xeon).", "r²SCAN+rVV10 elastic constants in VASP, 5 runs (97 to 102 atoms): 718 to 1,351 s each on 16 vCPUs (AMD EPYC).", "HSE06 levels in VASP, 4 runs (97 atoms): 129 to 435 s each on 16 vCPUs (AMD EPYC, Intel Xeon).", "r²SCAN optical spectrum in VASP, 4 runs (97 atoms): 457 to 766 s each on 16 vCPUs (AMD EPYC, Intel Xeon).", "r²SCAN response to a field in VASP (again, by damped steps, as the Born charges had missed their sum rule) (97 atoms): 3,181 s on 16 vCPUs (AMD EPYC).", "r²SCAN+rVV10 elastic constants in VASP, with no result: 1,025 s on 16 vCPUs (Intel Xeon)."]}